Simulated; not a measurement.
{"formula": "Bi2ScInO6", "space_group": "R3", "property": "phonon spectrum", "method": {"name": "harmonic phonons by finite displacements in r²SCAN", "program": "The DFT code for the forces and phonopy 4.13 for the interpolation, with our own scripts for the force constants and sums", "known_error": "In our tests of r²SCAN on insulators without moments, the highest optical frequency at Γ, without any longitudinal shift, was typically 1.3% from the measured one (91 crystals) and the entropy at 298 K 1.2% (62), with nine in ten within about 6 and 4%, but one soft polar mode was 30% too low."}, "notes": ["The force constants are from frozen waves at 4 distinct wavevectors, on a superlattice that is at least 11 Å across.", "The LO–TO splitting is from Born charges and ε∞ found by perturbation theory with r²SCAN.", "The sums over the modes are given whether or not the crystal survives to each temperature, and leave out anharmonicity and thermal expansion.", "An instability between the calculated wavevectors could be missed, as could a weak one to a uniform strain.", "The Debye temperature is that of a Debye spectrum with the same mean frequency, and can lie far from the usual one, which rests on the sound waves.", "The dispersion's lines are in the reciprocal axes of the conventional cell, and run from Γ up to the wave that doubles the primitive cell. A point with * is interpolated, which is least sure for the lowest branches, and can make a real mode imaginary. At ζ = 0 the longitudinal modes have their shift for that direction.", "Wavevectors q are in the reciprocal axes of the conventional cell.", "The vibrations are calculated without spin–orbit coupling, which can shift them with such heavy atoms.", "The remaining notes are on the crystal's structure and ground state.", "With spin–orbit coupling a gap in r²SCAN is usually too narrow, so it needn't be nearer the real one than the gap without."], "structure": {"cell": {"a": 5.806, "c": 14.532}, "sites": [["Bi", "3a", 0, 0, 0], ["Bi", "3a", 0, 0, 0.4999], ["Sc", "3a", 0, 0, 0.2148], ["In", "3a", 0, 0, 0.7156], ["O", "9b", 0.0962, 0.3575, 0.2755], ["O", "9b", 0.0968, 0.7286, 0.777]], "relaxed_in": "r²SCAN", "starting_structure": "a calculated one from the Alexandria database"}, "values": {"has_imaginary_modes": false, "highest_frequency_cm-1": 645, "optical_frequencies_at_gamma_cm-1": [76, 76, 109, 136, 136, 150, 215, 222, 222, 260, 260, 265, 280, 292, 292, 328, 328, 329, 367, 367, 442, 442, 473, 512, 512, 531, 645], "frequencies_at_zone_boundary_cm-1": {"q = (1/2, 0, 1/2)": [51, 53, 74, 74, 83, 86, 152, 164, 174, 181, 212, 230, 251, 258, 269, 272, 302, 309, 331, 336, 368, 372, 424, 439, 465, 502, 505, 523, 618, 628], "q = (0, 1/2, 1)": [54, 59, 70, 73, 88, 112, 131, 138, 157, 164, 199, 226, 238, 254, 261, 268, 296, 306, 334, 349, 368, 381, 440, 465, 478, 505, 516, 527, 584, 622], "q = (0, 0, 3/2)": [58, 58, 66, 66, 83, 94, 167, 167, 180, 212, 212, 238, 244, 244, 256, 265, 282, 282, 353, 353, 372, 372, 444, 444, 489, 503, 505, 505, 615, 623]}, "dispersion_cm-1": {"(ζ, 0, 0)": {"ζ = 0": [0, 0, 0, 76, 87, 109, 136, 150, 156, 215, 222, 255, 260, 265, 268, 280, 292, 325, 328, 329, 356, 367, 410, 442, 473, 475, 512, 531, 609, 645], "ζ = 3/4*": [44, 65, 71, 76, 87, 91, 138, 167, 179, 200, 220, 227, 236, 246, 267, 272, 293, 305, 325, 354, 361, 374, 439, 444, 487, 494, 512, 520, 600, 628], "ζ = 3/2": [54, 59, 70, 73, 88, 112, 131, 138, 157, 164, 199, 226, 238, 254, 261, 268, 296, 306, 334, 349, 368, 381, 440, 465, 478, 505, 516, 527, 584, 622]}, "(ζ, ζ, 0)": {"ζ = 0": [0, 0, 0, 76, 87, 109, 136, 150, 156, 215, 222, 255, 260, 265, 268, 280, 292, 325, 328, 329, 356, 367, 410, 442, 473, 475, 512, 531, 609, 645], "ζ = 1/3*": [60, 65, 68, 78, 84, 88, 141, 157, 177, 183, 202, 227, 235, 252, 273, 282, 298, 308, 330, 349, 360, 373, 417, 443, 485, 501, 513, 524, 607, 621], "ζ = 1/2": [54, 59, 70, 73, 88, 112, 131, 138, 157, 164, 199, 226, 238, 254, 261, 268, 296, 306, 334, 349, 368, 381, 440, 465, 478, 505, 516, 527, 584, 622]}, "(0, 0, ζ)": {"ζ = 0": [0, 0, 0, 76, 76, 109, 136, 136, 165, 222, 222, 248, 260, 260, 265, 290, 292, 292, 328, 328, 367, 367, 442, 442, 471, 497, 512, 512, 584, 645], "ζ = 3/4*": [31, 36, 68, 76, 78, 102, 143, 151, 168, 214, 223, 244, 246, 257, 257, 280, 290, 290, 327, 342, 366, 380, 439, 448, 480, 501, 503, 514, 593, 640], "ζ = 3/2": [58, 58, 66, 66, 83, 94, 167, 167, 180, 212, 212, 238, 244, 244, 256, 265, 282, 282, 353, 353, 372, 372, 444, 444, 489, 503, 505, 505, 615, 623]}}, "density_of_states": {"bin_width_cm-1": 40, "percent_of_modes": [1, 13, 6, 6, 7, 9, 11, 8, 8, 5, 4, 4, 9, 3, 1, 5, 0]}, "mean_frequency_cm-1": 290, "mean_frequency_by_element_cm-1": {"Bi": 99, "Sc": 283, "In": 177, "O": 374}, "debye_temperature_of_the_mean_frequency_K": 556, "widest_gap_cm-1": 53, "branch_groups": [{"branches": 6, "range_cm-1": [0, 112], "kinetic_energy_percent": {"Bi": 82}}, {"branches": 16, "range_cm-1": [127, 381], "kinetic_energy_percent": {"O": 63, "Sc": 16, "In": 15}}, {"branches": 6, "range_cm-1": [410, 531], "kinetic_energy_percent": {"O": 94}}, {"branches": 2, "range_cm-1": [584, 645], "kinetic_energy_percent": {"O": 95}}], "zero_point_energy_meV_per_atom": 53.9, "vibrational_free_energy_meV_per_atom": {"50 K": 53, "100 K": 51, "200 K": 38, "298 K": 17, "600 K": -86, "1000 K": -280}, "vibrational_entropy_J_per_K_mol_atoms": {"50 K": 2.6, "100 K": 7.4, "200 K": 16.8, "298 K": 24.4, "600 K": 40.1, "1000 K": 52.4}, "isochoric_heat_capacity_J_per_K_mol_atoms": {"50 K": 4.5, "100 K": 9.9, "200 K": 17.2, "298 K": 20.6, "600 K": 23.7, "1000 K": 24.5}, "isochoric_specific_heat_at_298_K_J_per_g_K": 0.306, "mean_on_site_force_constant_N_per_m": {"Bi": 182, "Sc": 241, "In": 267, "O": 150}, "rms_displacement_along_one_axis_at_298_K_Å": {"Bi": 0.087, "Sc": 0.076, "In": 0.074, "O": 0.095}, "rms_displacement_along_one_axis_at_0_K_Å": {"Bi": 0.033, "Sc": 0.041, "In": 0.033, "O": 0.059}, "rms_displacement_by_axis_at_298_K_Å": {"Bi": {"c": 0.083, "perpendicular to c": 0.089}, "Sc": {"c": 0.08, "perpendicular to c": 0.074}, "In": {"c": 0.079, "perpendicular to c": 0.072}, "O": {"c": 0.096, "perpendicular to c": 0.094}}}, "ground_state": {"method": "r²SCAN", "program": "dft", "energy_above_hull_meV_per_atom": 31, "magnetic_order": "none"}, "notes_on_the_results": {"notes": ["The optical frequencies at Γ are without the shift of the longitudinal modes, which takes none above the highest.", "The zone's boundary is listed only where a wave doubles the cell. The softest mode there has 72% of its kinetic energy on Bi, 14% on O and 11% on In.", "The remaining notes are on the crystal's structure and ground state.", "Without spin–orbit coupling, a wide gap in r²SCAN of an oxide of Bi is typically within about 10% of the measured edge of absorption."]}, "run_times": {"this_property": ["r²SCAN single point, 21 runs (10 atoms, 128 k-points): 13 to 24 s each on 4 vCPUs (AMD EPYC), summing to 7.4 min.", "r²SCAN single point, 72 runs (20 atoms, 64 k-points): 9 to 18 s each on 16 vCPUs, summing to 15 min.", "r²SCAN DFPT permittivity and Born charges with their ground state (10 atoms, 4×4×4 k-mesh, further k-points of its own for the field's response): 11 s on 16 vCPUs (AMD EPYC).", "phonopy, phonon spectrum and thermal properties from given force constants (10 atoms): 5 s on 4 vCPUs (AMD EPYC).", "phonopy, phonon density of states from given force constants (10 atoms): 3 s on 4 vCPUs (AMD EPYC).", "phonopy, phonon dispersion from given force constants (10 atoms): 1 s on 4 vCPUs (AMD EPYC).", "Together these used 4.6 vCPU-hours."]}}